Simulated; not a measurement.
{"formula": "K4Ru2OCl10", "space_group": "I4/mmm", "property": "point defect", "of": {"defect": "interstitial H"}, "method": {"name": "r²SCAN+rVV10 supercell at one k-point, searched from several starting structures in PBEsol, corrected for its size, and set against HSE06's band edges", "program": "VASP 6.6.1, with our DFT code for the band edges and the permittivity, and pydefect 0.10.1 for the correction", "known_error": "Hydrogen's levels were 0.07 eV from measured ones on average in eight semiconductors; formation energies were 0.5 eV off for Schottky and Frenkel pairs, nearly all in halides, and a like calculation of neutral oxygen vacancies was 0.8 eV off."}, "notes": ["Charges from +1 to −1 were calculated, in a supercell of 51 atoms whose images lie 9.8 Å apart. There, at one mean-value k-point, away from Γ, VASP relaxed 15 defect structures with PBEsol, and then, with r²SCAN+rVV10, the best at each charge that the defect held. A relaxation stops, often at its first step in the second functional, once it is predicted to gain under 4 meV more in the first or 8 meV in the second, and that gain is counted. One that runs out of steps may have up to 50 meV left. The size correction (after Kumagai and Oba) uses a static permittivity of 6.5 to 8.0 by axis.", "Each charge's spin was chosen at a k-point that splits degenerate levels, and in PBEsol unless another came close there, so a higher one may be the true one. Only its likeliest places were calculated, so a lower one may have been missed. Only the nearest neighbours are listed, so longer bonds may be left out."], "caution": "Some of these results are doubtful; see the notes after them.", "structure": {"cell": {"a": 7.055, "c": 16.827}, "sites": [["K", "4c", 0, 0.5, 0], ["K", "4d", 0, 0.5, 0.25], ["Ru", "4e", 0, 0, 0.1059], ["O", "2a", 0, 0, 0], ["Cl", "4e", 0, 0, 0.2436], ["Cl", "16m", 0.2381, 0.2381, 0.114]], "relaxed_in": "r²SCAN+rVV10", "starting_structure": "a calculated one from the Materials Project"}, "values": {"host_band_gap_eV": 1.56, "stable_charges": [1, 0], "further_charges_may_be_stable": true, "transition_levels": [{"charges": "+1/0", "above_valence_band_eV": null, "below_conduction_band_eV": null}], "formation_energy_with_fermi_level_at_valence_band_top_eV": {"+1": -0.67, "0": null}, "formation_energy_with_fermi_level_in_mid_gap_eV": 0.11, "growth_for_these_energies": {"favours_the_defect": "most", "chemical_potentials_from_elements_at_0_K_eV": {"H": -0.71}, "in_equilibrium_with": ["H₂ gas at 1000 K and 1 bar"]}, "unpaired_electrons": {"+1": 4}}, "ground_state": {"method": "r²SCAN+rVV10", "program": "our DFT code", "energy_above_hull_meV_per_atom": 0, "magnetic_order": "none"}, "notes_on_the_results": {"notes": ["Aligned by the mean electrostatic potential, HSE06's valence-band top lies 0.77 eV below r²SCAN+rVV10's, and its conduction-band bottom 0.08 eV above r²SCAN+rVV10's, whose gap is 0.72 eV with the supercell's settings. Unless it is said below, a deep level stays put while those edges move, so its depth changes by that edge's shift.", "The level (+1/0) isn't given: a further electron may well be held like the one before it, but this method can't show how deeply. It isn't known whether the defect can turn negative.", "At a charge of +1, with four unpaired electrons and 90% of the atoms' spin on six Ru, it has 1 O at 0.98 Å.", "In r²SCAN+rVV10 the lowest state at a charge of −1 came from the proton's own structure, and lies 0.61 eV below the best from the other starting structures. From +1 to that state the H stays bonded to O, and the highest filled orbital then has its largest share, 36%, on one Ru.", "These further numbers aren't settled. By r²SCAN+rVV10's own states, at +1, 0 and −1, (+1/0) lies 0.31 eV inside the conduction band.", "These numbers aren't settled, and are only for information. With the Fermi level at the valence-band top, the formation energy came out at 0.65 eV or less at a charge of 0. A bound isn't a run's energy, but that of the next charge with a weakly bound carrier added.", "With the Fermi level at the valence-band top, the formation energy is 2.59 eV at a charge of −1. By these runs that charge is never stable, and in a larger cell the defect may not keep it.", "H₂ is taken as no richer than at 1000 K and 1 bar, and all else is at 0 K. Steam and hydrogen's other gaseous compounds are counted only as solids at 0 K, so in a crystal that hydrogen reduces easily the true formation energy is higher. With the Fermi level less than 0.67 eV above the valence-band top its energy is below zero, so it would form until it had pushed the Fermi level back.", "The remaining notes are on the crystal's structure and ground state.", "At its size, the gap in r²SCAN+rVV10 is typically 20 to 40% too narrow, by our tests, and can be under half the real one."]}, "run_times": {"this_property": ["Our DFT code, r²SCAN single point, 2 runs (17 atoms): 10 s (32 k-points) and 21 s (147 k-points) on 4 vCPUs (AMD EPYC).", "Our DFT code, r²SCAN single point with band energies (17 atoms, 75 k-points, bands at 36 k-points): 9 s on 16 vCPUs (AMD EPYC).", "Our DFT code, r²SCAN single point with band energies (17 atoms, 75 k-points, bands at 14 k-points): 19 s on 4 vCPUs (AMD EPYC).", "Our DFT code, HSE06 single point with band energies (17 atoms, 32 k-points, bands at 1 k-point): 99 s on 16 vCPUs (AMD EPYC).", "Our DFT code, r²SCAN single point with band energies (17 atoms, 75 k-points, bands at 4 k-points): 17 s on 4 vCPUs (Intel Xeon).", "Our DFT code, r²SCAN DFPT Γ-point phonons, permittivity and Born charges with their ground state (17 atoms, 147 k-points, further k-points of its own for the field's response): 84 s on 16 vCPUs (AMD EPYC).", "pydefect, finite-size charge corrections, 18 runs: 2 to 4 s each on 4 vCPUs (AMD EPYC), summing to 47 s.", "Its runs, timed or not, include those on the perfect crystal, and any on an element, but not those behind its hull of competing phases."]}}